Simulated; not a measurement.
{"molecule": "TaOBr2", "what": "The cross section and rate for the ionisation of dibromooxotantalum by electrons, with its polarisability, in the gas", "formula": "Br2OTa", "about": "Each species is calculated as one molecule in vacuum, in its lowest form found. Molecules are chosen to fill series, and some have never been made.", "series": ["The ions of MOBr2, in the gas", "The ions of Ta(O)X2, in the gas", "The ions of TaOBrₙ, in the gas"], "method": {"structure": "The lowest form found of the neutral, a doublet, from starts that the learned potential OrbMol-v2 proposed. It was relaxed in ωB97X-D3(BJ), in PySCF.", "cross_section": "The binary-encounter-Bethe (BEB) model of Kim and Rudd (Phys. Rev. A 50, 3954), a formula with no fitted constant, on the binding and kinetic energies of Hartree–Fock orbitals from PySCF 2.15.1. Those are in def2-TZVP. The level with the largest share (98%) of the orbital that ωB97X-D3(BJ)'s ion lacks is moved to ωB97M-V's vertical ionisation energy, as is any that lies above that, and the others keep Hartree–Fock's energies, which are often too deep. The rates depend strongly on those levels, so they're rougher than the peak. It's the total over all the ions that a collision gives, but leaves out excitation followed by autoionisation. Orbitals of like energies are listed together. Atoms beyond Ne have that basis uncontracted, and SBKJC core potentials, after Huo and Kim (Chem. Phys. Lett. 319, 576). Ionisation from those cores is left out.", "on_G₀W₀'s_levels": "The same sum, on ωB97X-D3(BJ)'s orbitals in that basis, with their binding energies from PySCF's G₀W₀ (density-fitted, by analytic continuation), and with no level moved. Each estimates a band of the photoelectron spectrum, without spin–orbit coupling, though beyond about 20 eV a real band often breaks up into satellites. Levels that DFT puts deeper than 40 eV only keep DFT's energies, and are marked so. A level's make-up is Löwdin's, in the free atoms' orbitals. Each spin has levels of its own, which only roughly stand for the ion's multiplets.", "dipole_and_polarisability": "ωB97M-V without its VV10 term, in PySCF, with all electrons in x2c-TZVPPall and diffuse functions. The polarisability is the electronic part alone, from the dipole in small static fields."}, "checks_against_measurements": ["On 1 measured peak cross section of a transition metal's compound, BEB on Hartree–Fock's levels is off by 0.30 Å² (2.0%), but that is too few to judge. BEB on G₀W₀'s levels is off by 9.7%.", "The rates, and the cross sections away from the peak, aren't checked.", "On 23 measured first photoelectron bands of transition metals' compounds (mostly closed shells), G₀W₀ is off by a mean of 0.25 eV (2.6%) and at most 0.7 eV, which passes the limit of 5% that was set beforehand. Their deeper levels aren't checked.", "On 16 measured polarisabilities (of hydrides, halides, three metallocenes and OsO4), ωB97M-V is off by a mean of 0.31 Å³ (3.6%), which passes the limit of 6% that was set beforehand, as do its trends. It had no case like this one, so this counts as unchecked."], "vertical_ionisation_energy_eV": {"ωB97M-V": 8.98, "PBE0-D3(BJ)": 8.93, "r²SCAN-D4": 8.93, "B2GP-PLYP-D3(BJ)": 8.79, "CCSD(T)": 8.87}, "Hartree–Fock_orbitals_[binding_eV,kinetic_eV,electrons]": [[10.7, 32.8, 1, "moved to the ionisation energy"], [12.0, 22.6, 2], [12.3, 18.0, 2], [12.4, 21.1, 2], [12.5, 17.6, 2], [12.9, 27.6, 2], [13.6, 47.8, 1], [14.4, 21.2, 1], [14.5, 23.5, 1], [14.5, 54.7, 1], [14.7, 40.5, 1], [14.9, 45.6, 1], [15.1, 59.4, 2], [28.5, 14.3, 4], [33.0, 80.7, 1], [33.6, 82.2, 1], [50.6, 47.1, 2], [52.4, 46.0, 4], [90.4, 35.9, 2], [559.8, 794.6, 2]], "BEB_cross_section_Å²": {"10 eV": 0.0865, "12 eV": 0.262, "15 eV": 1.84, "20 eV": 5.13, "30 eV": 9.07, "50 eV": 12.0, "70 eV": 12.5, "100 eV": 12.1, "200 eV": 9.49, "500 eV": 5.54, "1000 eV": 3.35}, "its_peak": {"eV": 70, "Å²": 12.5}, "BEB_rate_coefficient_for_Maxwellian_electrons_m³_per_s": {"kT = 2 eV": {"value": 2.8e-16, "with_the_methods'_highest_and_lowest_ionisation_energies": [2.8e-16, 3e-16]}, "kT = 3 eV": {"value": 2.5e-15, "with_the_methods'_highest_and_lowest_ionisation_energies": [2.5e-15, 2.6e-15]}, "kT = 5 eV": {"value": 1.7e-14, "with_the_methods'_highest_and_lowest_ionisation_energies": [1.7e-14, 1.8e-14]}, "kT = 10 eV": {"value": 9.1e-14, "with_the_methods'_highest_and_lowest_ionisation_energies": [9.1e-14, 9.1e-14]}}, "on_G₀W₀'s_levels": {"G₀W₀_levels_[binding_eV,kinetic_eV,electrons,make-up]": [[9.0, 31.9, 1, "68% Ta 5d, 25% Ta 6s"], [11.3, 25.9, 2, "84% Br 4p"], [11.6, 25.7, 2, "82% Br 4p"], [11.7, 18.6, 2, "94% Br 4p"], [11.9, 18.2, 2, "84% Br 4p"], [12.0, 28.7, 2, "77% Br 4p, 20% O 2p"], [12.9, 52.7, 2, "71% O 2p, 26% Ta 5d"], [13.2, 55.7, 2, "58% O 2p, 21% Ta 5d"], [13.5, 40.7, 2, "42% O 2p, 30% Ta 5d"], [13.6, 22.5, 2, "74% Br 4p"], [24.2, 14.7, 4, "91% Br 4s"], [28.0, 82.7, 2, "79% O 2s"], [46.3, 46.8, 2, "99% Ta 5p", "DFT's"], [47.1, 46.1, 4, "96% Ta 5p", "DFT's"], [81.1, 36.4, 2, "98% Ta 5s", "DFT's"], [523.5, 793.9, 2, "100% O 1s", "DFT's"]], "BEB_cross_section_Å²": {"10 eV": 0.0841, "12 eV": 0.418, "15 eV": 2.66, "20 eV": 6.24, "30 eV": 10.5, "50 eV": 13.6, "70 eV": 14.1, "100 eV": 13.5, "200 eV": 10.5, "500 eV": 6.1, "1000 eV": 3.68}, "its_peak": {"eV": 68, "Å²": 14.1}, "BEB_rate_coefficient_for_Maxwellian_electrons_m³_per_s": {"kT = 2 eV": 3.8e-16, "kT = 3 eV": 3.3e-15, "kT = 5 eV": 2.2e-14, "kT = 10 eV": 1.1e-13}, "agreement": "Its first level, at 9.01 eV, is within 1% of ωB97M-V's vertical ionisation energy without its spin–orbit shift. Its peak is 13% above that on Hartree–Fock's levels, and its rate at kT = 3 eV is 30% above theirs."}, "in_ωB97M-V": {"dipole_moment_D": 1.83, "mean_polarisability_Å³": 12.6}, "atoms_in_ωB97X-D3(BJ)_Å": "Ta 0.000 0.000 0.000; O 0.692 -1.001 -1.186; Br 0.242 2.387 -0.429; Br -1.062 -1.197 1.838", "run_times": ["ωB97X-D3(BJ) relaxations of a neutral species, with its vibrations, and its single points in four functionals and with spin–orbit coupling, and its ions at that structure, its Hartree–Fock orbitals and its dipole in small fields, in PySCF (4 atoms): 611 s on 8 vCPUs (Intel Xeon).", "ωB97X-D3(BJ) single points of a neutral and its cation, with the neutral's Hartree–Fock orbitals and G0W0 levels, in PySCF (4 atoms): 54 s on 4 vCPUs (AMD EPYC)."]}